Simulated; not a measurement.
{"formula": "PbTaSe2", "space_group": "P-6m2", "property": "the elastic constants, and the bulk, shear and Young's moduli, in HSE06+D3", "method": {"name": "small strains in HSE06, starting from the crystal as relaxed in HSE06+D3", "program": "dft", "run_in": "HSE06+D3", "in_general": "The crystal is relaxed in HSE06, with D3 dispersion if its ground state is in HSE06+D3 or has layers, chains or molecules, and strained slightly along each independent direction, in its magnetic order. Each cell's atoms are relaxed on a coarse k-mesh, and r²SCAN's change of stress on a fine one corrects for that, except in magnetic, correlated or nearly gapless insulators. The moduli are Hill's means at 0 K. The DFT code relaxes the crystal and each strained cell's atoms, and gives the stresses. Our own scripts combine them and fit the constants.", "caveats": ["Those differ slightly, which adds to the error of any difference between the runs, and can by itself fail a check."]}, "caution": "Some of these results are doubtful; see the notes after them.", "values": {"bulk_modulus_in_HSE06+D3_in_GPa": 78, "shear_modulus_in_HSE06+D3_in_GPa": 24, "Young's_modulus_in_HSE06+D3_in_GPa": 64}, "structure": {"cell": {"a": 3.383, "c": 9.256}, "sites": [["Pb", "1a", 0, 0, 0], ["Ta", "1d", "1/3", "2/3", 0.5], ["Se", "2g", 0, 0, 0.3209]], "relaxed_in": "HSE06+D3", "starting_structure": "a measured one from the Crystallography Open Database"}, "notes_on_the_results": {"notes": ["The DFT code strained the relaxed crystal in HSE06+D3. Its largest moment is 0.08 μB. Its stresses are corrected for a coarse k-mesh by runs of r²SCAN+rVV10. r²SCAN+rVV10 has next to no gap there, so a second coarse mesh checks that correction.", "Elastic constants in GPa (atoms relaxed under strains of about 2%, x along a and y in the plane of a and b): C₁₁ = 159, C₁₂ = 43.6, C₁₃ = 23.6, C₃₃ = 204, C₄₄ = 2.5.", "A polycrystal, by Hill's mean: bulk modulus 78.1 GPa, shear modulus 23.6 GPa, Young's modulus 64.2 GPa, Poisson's ratio 0.36. The crystal is so anisotropic that the mean is only a rough guide, since Reuss's and Voigt's bounds put the shear modulus between 5.8 and 41.3 GPa.", "A strain moves atoms by up to 0.06 Å, so a constant may depend on the strain's size.", "With 400 k-points on the coarse mesh in place of 324, the bulk and shear moduli are 78.0 and 23.8 GPa, and single strains' stiffnesses move by up to 7%."], "on_the_method": {"caveats": ["The DFT code strained the relaxed crystal in HSE06+D3. Its largest moment is 0.08 μB. Its stresses are corrected for a coarse k-mesh by runs of r²SCAN+rVV10.", "With 400 k-points on the coarse mesh in place of 324, the bulk and shear moduli are 78.0 and 23.8 GPa, and single strains' stiffnesses move by up to 7%."]}}, "run_times": {"this_calculation": ["r²SCAN+rVV10 relaxation in a fixed cell for the elastic constants, 10 runs (4 atoms, 3,872 k-points, spin-polarised): from 50 s (3 steps) to 7.9 min (6 steps) on 16 vCPUs, summing to 37 min.", "HSE06+D3 relaxation in a fixed cell for the elastic constants, 10 runs (4 atoms, 324 k-points, spin-polarised): from 40 s (1 step) to 7.8 min (5 steps) on 16 vCPUs, summing to 41 min.", "r²SCAN+rVV10 single point for the elastic constants, 9 runs (4 atoms): from 9 s (324 k-points) to 21 s (400 k-points) on 4 vCPUs (AMD EPYC), summing to 2.2 min.", "r²SCAN+rVV10 single point for the elastic constants, 3 runs (4 atoms, 3,872 k-points): 28 to 31 s each on 4 vCPUs (AMD EPYC), summing to 88 s.", "r²SCAN+rVV10 single point for the elastic constants, 2 runs (4 atoms, 3,872 k-points): 20 to 38 s each on 16 vCPUs.", "HSE06+D3 single point for the elastic constants, 4 runs (4 atoms, 400 k-points): 35 to 94 s each on 16 vCPUs, summing to 4.4 min.", "Together these used 22 vCPU-hours."]}}